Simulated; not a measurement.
{"formula": "BaTiPoO6", "space_group": "P-31c", "property": "refractive index and optical absorption", "method": {"name": "r²SCAN by independent particles, moved to HSE06's gap, without excitons, local fields, phonons or spin–orbit coupling", "program": "dft", "known_error": "In our tests on 54 crystals with direct gaps over 1.2 eV, it missed the refractive index measured below the gap by 3% on average, while Abbe numbers were about a quarter too high, and absorption near the edge was often only half the measured."}, "notes": ["If p, d or f levels of Po form a band edge, spin–orbit coupling mixes them, which can brighten a weak or forbidden transition, though not one that parity forbids, and can shrink the spread between polarisations.", "The onsets share the error of HSE06's gap. In our tests on 25 oxides of early transition metals to which it gave 2 to 4 eV, HSE06 missed the measured gap, mostly an edge of absorption, by 0.4 eV on average, and was usually too wide.", "The remaining notes are on the crystal's structure and ground state.", "Nearly all the compounds of Po from which the hull is built are copies of like elements' compounds, so a missing competing phase is likelier than usual."], "caution": "The crystal's structure or ground state is in some doubt; see the notes after the results.", "structure": {"cell": {"a": 5.38, "c": 11.47}, "sites": [["Ba", "2b", 0, 0, 0], ["Ti", "2c", "1/3", "2/3", 0.25], ["Po", "2d", "2/3", "1/3", 0.25], ["O", "12i", 0.0101, 0.3964, 0.151]], "relaxed_in": "r²SCAN", "starting_structure": "a guess, made by putting other elements into another crystal's structure, with its cell estimated from like compounds, by learned potentials and a fit to DFT's volumes"}, "values": {"refractive_index_at_long_wavelengths": 2.06, "electronic_permittivity": 4.26, "refractive_index_at_589_nm": 2.16, "refractive_index_at_589_nm_by_polarisation": {"across c": 2.24, "along c": 2.01}, "birefringence_at_long_wavelengths": 0.175, "birefringence_at_589_nm": 0.229, "abbe_number": 13, "onset_of_direct_absorption_at_1_per_μm_eV": 3.03, "onset_above_band_gap_eV": 0.21, "onset_of_direct_absorption_at_10_per_μm_eV": 3.63, "direct_absorption_at_589_nm_per_μm": 0, "efficiency_of_an_ideal_solar_cell_0.5_μm_thick_by_direct_absorption_percent": 4.3}, "ground_state": {"method": "r²SCAN", "program": "dft", "energy_above_hull_meV_per_atom": 57, "magnetic_order": "none"}, "notes_on_the_results": {"notes": ["Every transition is moved up by 1.04 eV, which makes the least direct gap 2.86 eV, as in HSE06. The band gap in HSE06 is 2.82 eV, and without phonons nothing is absorbed between the two.", "The transition across r²SCAN's least direct gap, at Γ, is weak: its Kane energy 2|p|²/m is 0.17 eV, as a mean over polarisations (0.00 across c and 0.51 along c). The first transition at that point whose mean Kane energy is 1 eV or more lies 0.76 eV higher.", "Some polarisation reaches 1 per μm at 2.90 eV, and at 3.04 eV all of them do, a spread of 0.14 eV. By axis, it is first reached at 3.04 eV across c and 2.90 eV along c.", "Up to 10 eV, the mean ε₂, smoothed by 0.1 eV, has peaks of 4.8 at 4.0 eV, 2.0 at 5.1 eV, 3.0 at 6.1 eV and 6.7 at 7.7 eV.", "Sunlight (AM1.5G) offers 3.0 mA/cm² above the band gap of 2.82 eV, of which a film 500 nm thick on a mirror, with no reflection at its front, absorbs 1.9. With only the radiative loss of a perfect absorber with that gap, a film's efficiency would be 4.3%.", "The remaining notes are on the crystal's structure and ground state.", "Spin–orbit coupling narrows the gap in r²SCAN little, if at all. In our tests on such compounds of Pb, Bi or Po, that gap was typically 20 to 30% narrower than HSE06's, which may itself be too wide."]}, "run_times": {"this_property": ["HSE06 single point with band energies (18 atoms, 48 k-points, bands at 2 k-points): 1.8 min on 16 vCPUs (Intel Xeon).", "r²SCAN single point with independent-particle optics, 2 runs (18 atoms, 75 k-points): 21 s (1 k-point for the optics, 47 empty bands) and 9.2 min (80 empty bands, k·p interpolation between the k-points) on 4 vCPUs (Intel Xeon).", "Together these used 66 vCPU-minutes."]}}